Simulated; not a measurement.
{"formula": "Pt2AuZn2", "space_group": "P4/mbm", "property": "plasma frequency and Fermi velocity", "method": {"name": "r²SCAN", "program": "The DFT code and BoltzTraP2 26.3.1", "known_error": "In our tests on 28 metals, its plasma frequencies missed the measured ones by 13% in the median and were mostly too high, most of all in the magnets Fe and FeSn, at 1.7 and 2.6 times the measured."}, "notes": ["BoltzTraP2 interpolated the bands from 345 irreducible k-points. The sums over the Fermi surface are at 300 K, without spin–orbit coupling. The plasma frequency is Drude's, unscreened. All electrons are taken to have one mean free path λ, which isn't calculated. Correlations that make electrons heavier are left out."], "structure": {"cell": {"a": 7.378, "c": 2.84}, "sites": [["Pt", "4g", 0.1386, 0.6386, 0], ["Au", "2a", 0, 0, 0], ["Zn", "4h", 0.3406, 0.8406, 0.5]], "relaxed_in": "r²SCAN", "starting_structure": "a calculated one from the Alexandria database"}, "values": {"plasma_frequency_eV": 6.64, "rms_fermi_velocity_1e5_m_per_s": 10.1, "resistivity_times_mean_free_path_1e-16_ohm_m2": 11.6, "lowest_plasma_frequency_eV": 6.39, "highest_plasma_frequency_eV": 7.12, "resistivity_times_mean_free_path_along_best_axis_1e-16_ohm_m2": 9.76, "resistivity_times_mean_free_path_along_worst_axis_1e-16_ohm_m2": 12.8}, "ground_state": {"method": "r²SCAN", "program": "dft", "energy_above_hull_meV_per_atom": 91, "magnetic_order": "none"}, "notes_on_the_results": {"notes": ["The plasma frequency is 6.39 eV in the ab plane and 7.12 along c, with a root mean square of 6.64. On their own k-mesh, these sums have 0.26 states per eV and atom at the Fermi level.", "The resistivity times λ is 12.8 × 10⁻¹⁶ Ω m² in the ab plane and 9.76 along c, with a harmonic mean of 11.6."]}, "run_times": {"this_property": ["r²SCAN single point with band energies (10 atoms, 288 k-points, bands at 66 k-points): 17 s on 4 vCPUs (AMD EPYC).", "r²SCAN single point with band energies, 4 runs (10 atoms, 288 k-points): from 6 s (bands at 150 k-points) to 28 s (bands at 320 k-points) on 16 vCPUs, summing to 64 s.", "BoltzTraP2, band interpolation and Boltzmann transport, 3 runs (10 atoms, 7 bands): from 11 s (66 irreducible k-points) to 12 s (345 irreducible k-points) on 4 vCPUs (AMD EPYC), summing to 34 s.", "Together these used 20 vCPU-minutes."]}}